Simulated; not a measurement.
{"formula": "RuSe2", "space_group": "Pa-3", "property": "doping limits", "method": {"name": "r²SCAN supercells of the charged native defects, at one k-point, corrected for their size, and set against HSE06's band edges", "program": "VASP 6.6.1, with our DFT code for the band edges and the permittivity, and pydefect 0.10.1 for the correction", "known_error": "Where two crystals' limits differed by 0.75 eV or more, the one with the lower value had reached the higher measured carrier density in 26 of 26 p-type pairs, mostly against three oxides, and 36 of 47 n-type ones, and in wide gaps the limits can be too hopeful by 0.7 eV or more."}, "notes": ["A limit is the Fermi level at which the first of these native defects costs nothing, and says nothing of whether a dopant dissolves or is shallow."], "structure": {"cell": {"a": 5.971}, "sites": [["Ru", "4a", 0, 0, 0], ["Se", "8c", 0.3803, 0.3803, 0.3803]], "relaxed_in": "r²SCAN", "starting_structure": "a measured one from the Crystallography Open Database"}, "values": {"host_band_gap_eV": 1.26, "p_type_limit_above_valence_band_eV": -0.34, "n_type_limit_below_conduction_band_eV": -1.29, "growth_for_these_limits": "the best for each doping"}, "ground_state": {"method": "r²SCAN", "program": "our DFT code", "energy_above_hull_meV_per_atom": 0, "magnetic_order": "none"}, "notes_on_the_results": {"notes": ["The limits are from vacancies of Ru and Se; the vacancy of a whole Se₂ group; interstitial Ru and Se; the antisites Ru on Se and Se on Ru. Net charges are in brackets, with any spin. The elements' usual charges are no guide here, so each is taken with its electrons paired at growing charges of both signs, up to one that is too great for it, and beyond 4 only as far as its ions' full charges lead. Unpaired electrons are tried where one of those states has a level for them. A listed state needn't be the defect's stable one anywhere in the gap, and at a high charge may include carriers that the host traps beside it. A defect that rebuilds its bonds in a way that wasn't calculated may cost less, which would make a limit too hopeful. No group was calculated as an interstitial. The supercell has 48 atoms, and its images lie 10.3 Å apart. There, at one mean-value k-point, away from Γ, VASP relaxed 80 defect structures with PBEsol, and then, with r²SCAN, each defect's best at each charge that it held. A relaxation stops, often at its first step in the second functional, once it is predicted to gain under 4 meV more in the first or 8 meV in the second, and that gain is counted. One that runs out of steps may have up to 50 meV left. The size correction (after Kumagai and Oba) uses a static permittivity of 21.", "Aligned by the mean electrostatic potential, HSE06's valence-band top lies 0.56 eV below r²SCAN's, and its conduction-band bottom 0.21 eV above r²SCAN's, whose gap is 0.49 eV with the supercell's settings. The chemical potentials are bounded by the crystal's competing phases, calculated in our DFT code with r²SCAN at 0 K. Any lower form of its own formula is ignored.", "p-type limit: −0.34 eV, counted from the valence-band top into the gap, and so inside the band. Only with the Fermi level there would interstitial Ru (4+) and Se on Ru (4+, spin 1) cost nothing. This is in the growth that favours p-type doping most, with chemical potentials, counted from the elements at 0 K, of −0.24 eV for Ru and −0.67 eV for Se.", "In that growth, with the Fermi level at the valence-band top, the formation energies, in the order in which the donors would pin it, are 1.36 eV for interstitial Ru (4+), 1.36 eV for Se on Ru (4+, spin 1), 1.78 eV for Se on Ru (5+, spin 3/2), 1.12 eV for Se on Ru (3+, spin 1/2), 1.65 eV for the Ru vacancy (4+), 2.11 eV for the Ru vacancy (5+, spin 1/2), 1.89 eV for Ru on Se (4+), 1.47 eV for Ru on Se (3+, spin 1/2), 1.75 eV for interstitial Ru (3+, spin 1/2), 1.19 eV for Ru on Se (2+), 2.00 eV for the Ru vacancy (3+, spin 3/2), 2.88 eV for interstitial Se (4+), 1.55 eV for the Se vacancy (2+), 1.60 eV for Se on Ru (2+), 3.38 eV for interstitial Se (3+, spin 1/2), 2.31 eV for the Ru vacancy (2+), 2.60 eV for interstitial Ru (2+), 3.59 eV for the Se₂ vacancy (2+), 1.99 eV for Ru on Se (+, spin 1/2), 4.04 eV for interstitial Se (2+), 2.19 eV for the Se vacancy (+, spin 1/2), 2.40 eV for the Ru vacancy (+, spin 1/2), 3.69 eV for interstitial Ru (+, spin 1/2) and 4.51 eV for the Se₂ vacancy (+, spin 1/2). Where a defect costs more at a greater charge, by these energies it never takes that charge with the Fermi level in the gap. Interstitial Ru (4+) has 4 Se at 2.29 to 2.41 Å and 3 Ru at 2.39 to 2.77 Å.", "n-type limit: −1.29 eV, counted from the conduction-band bottom into the gap, and so inside the band. Only with the Fermi level there would the Ru vacancy (2−) cost nothing. This is in the growth that favours n-type doping most, with chemical potentials, counted from the elements at 0 K, of 0.00 eV for Ru and −0.79 eV for Se, in equilibrium with elemental Ru.", "In that growth, with the Fermi level at the conduction-band bottom, the formation energies, in the order in which the acceptors would pin it, are 2.58 eV for the Ru vacancy (2−), 3.57 eV for Ru on Se (2−), 2.66 eV for the Ru vacancy (−, spin 1/2), 2.96 eV for Ru on Se (−, spin 1/2) and 3.40 eV for the Se vacancy (−, spin 1/2). Where a defect costs more at a greater charge, by these energies it never takes that charge with the Fermi level in the gap. Around the Ru vacancy (2−), its 6 nearest Se (at first 2.49 Å away) move by under 0.05 Å on average.", "The Se vacancy (4+), the Se vacancy (3+), the Se₂ vacancy (4+) and the Se₂ vacancy (3+) are left out, since each doesn't hold that charge here, and takes electrons from the valence band or from distant atoms. The Ru vacancy (4−), the Ru vacancy (3−), the Se vacancy (2−), the Se₂ vacancy (2−), the Se₂ vacancy (−), interstitial Ru (2−), interstitial Ru (4−), interstitial Ru (−), interstitial Ru (3−), interstitial Se (2−), interstitial Se (−), Ru on Se (4−), Ru on Se (3−), Se on Ru (2−) and Se on Ru (−) are left out, since each doesn't hold that charge here, and gives electrons to the conduction band or to distant atoms. Whether a defect holds a charge was tested only in PBEsol or r²SCAN, so a state that is left out might be held with the Fermi level between r²SCAN's band edge and HSE06's. Both limits lie beyond r²SCAN's own band edges, so such a state could pin the Fermi level sooner. A hole or an electron in a wide orbital that is made of a band's own states is taken to move with that band's edge from r²SCAN to HSE06. The formation energies above include that change, which is 1.12 eV for the Ru vacancy (2+), 1.12 eV for the Ru vacancy (4+), 1.12 eV for the Ru vacancy (3+, spin 3/2), 0.56 eV for the Ru vacancy (+, spin 1/2), 1.68 eV for the Ru vacancy (5+, spin 1/2), 1.12 eV for Ru on Se (4+), 0.56 eV for Ru on Se (3+, spin 1/2), 0.56 eV for Se on Ru (4+, spin 1), 1.12 eV for Se on Ru (5+, spin 3/2) and 0.21 eV for the Se vacancy (−, spin 1/2). Far inside a band, a charge state that wasn't calculated can form first. So may one that the defect doesn't hold at the band's edge. Such a limit can therefore be too hopeful, by up to about 1 eV.", "The remaining notes are on the crystal's structure and ground state.", "At its size, the gap in r²SCAN is typically 20 to 40% too narrow, by our tests, and can be under half the real one."]}, "run_times": {"this_property": ["Our DFT code, r²SCAN single point (12 atoms, 54 k-points): 4 s on 4 vCPUs (AMD EPYC).", "Our DFT code, HSE06 single point (12 atoms, 5×5×5 k-mesh): 40 s on 16 vCPUs (Intel Xeon).", "Our DFT code, r²SCAN single point with band energies (12 atoms, 5×5×5 k-mesh, bands at 4 k-points): 4 s on 4 vCPUs (AMD EPYC).", "Our DFT code, r²SCAN DFPT Γ-point phonons, permittivity and Born charges with their ground state (12 atoms, 108 k-points, further k-points of its own for the field's response): 57 s on 16 vCPUs (AMD EPYC).", "pydefect, finite-size charge corrections, 121 runs: 1 to 3 s each on 4 vCPUs, summing to 2.2 min.", "Its runs, timed or not, include those on the perfect crystal, and any on an element, but not those behind its hull of competing phases."]}}